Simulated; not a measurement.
{"formula": "CaZr4Pd5", "space_group": "P4/mmm", "property": "optical response and colour of a metal", "method": {"name": "r²SCAN", "program": "dft", "known_error": "In our tests on 21 metals, its reflectance near 633 nm missed the measured one by 4 percentage points in the median, but by 19 to 28 in copper, TiN and AuAl₂, and in an earlier test by 38 in VN."}, "notes": ["The spectrum is that of independent particles, without local fields or spin–orbit coupling. The free electrons' damping isn't calculated, but taken as 0.1 eV. The transitions between bands are smeared by 0.1 eV, and their lifetimes, which would smooth peaks and dips, are left out.", "A reflectance is a flat surface's at normal incidence, and the colour is that of its mirror reflection in daylight. They and ε are means over polarisations. The film is free-standing and has that mean ε, and the sunlight is AM1.5G. The sphere is far smaller than the wavelength, and a value for a range is a mean over photon energy. The dip is the lowest clear local minimum from 390 to 750 nm, and its place is only rough.", "The lowest plasmon is taken as the first energy at which ε₁ rises through zero with an ε₂ under 2, or under 5 if that zero is sharp. The strongest peak of energy loss can lie far higher. Over 8 eV ε₁ often grazes zero, so the plasmon can be many eV wide, and another zero could have counted. Its energy hasn't been tested against measurement."], "values": {"unscreened_plasma_energy_of_free_electrons_eV": 4.07, "least_unscreened_plasma_energy_over_polarisations_eV": 2.03, "polarisation_of_plasmon_and_onset": "across c", "lowest_plasmon_eV": 11.2, "interband_onset_eV": null, "reflectance_percent": {"450 nm": 31, "550 nm": 49, "633 nm": 58, "650 nm": 60}, "permittivity_at_633_nm": {"ε1": -6.0, "ε2": 9.5}, "dip_in_reflectance": {"wavelength_nm": 410, "reflectance_percent": 29}, "interband_ε2": {"0.5 eV": 103, "0.75 eV": 66, "1 eV": 38, "1.25 eV": 21, "1.5 eV": 15, "2 eV": 9.0, "3 eV": 6.4, "5 eV": 10}, "plasmonic_quality_−ε1/ε2_at_633_nm": 0.64, "colour_CIELAB": {"L*": 75, "a*": 4, "b*": 20, "C*": 21}, "sunlight_absorbed_by_an_opaque_piece_percent": 38, "daylight_through_a_10_nm_film_percent": 47, "width_of_hyperbolic_range_eV": 0.0, "absorption_of_a_small_sphere_in_water_um2_per_um3": {"400 to 700 nm": 27, "700 to 1350 nm": 5.3}, "mean_interband_ε2_from_800_to_2500_nm": 44}, "structure": {"cell": {"a": 3.446, "c": 16.429}, "sites": [["Ca", "1a", 0, 0, 0], ["Zr", "2g", 0, 0, 0.2128], ["Zr", "2g", 0, 0, 0.4071], ["Pd", "1d", 0.5, 0.5, 0.5], ["Pd", "2h", 0.5, 0.5, 0.132], ["Pd", "2h", 0.5, 0.5, 0.3138]], "relaxed_in": "r²SCAN", "starting_structure": "a calculated one from the Alexandria database"}, "ground_state": {"method": "r²SCAN", "program": "dft", "energy_above_hull_meV_per_atom": 61, "magnetic_order": "none"}, "notes_on_the_results": {"notes": ["The free electrons' plasma energy is 4.07 eV (4.8 across c and 2.0 along c). The plasmon is given for light polarised across c, where the crystal conducts best. That polarisation's ε₁ first rises through zero at 2.57 eV, but with an ε₂ of 5.9 that is too damped to count as a plasmon. The lowest zero that is sharp, or has little loss, is the plasmon at 11.20 eV.", "Up to 8 eV, the mean ε₂ of the transitions between bands has a local peak of 13 at 3.9 eV. For light polarised across c, the ε₂ of the transitions between bands is already over 1 at 0.3 eV, the lowest energy that is looked at, so no onset is given. A clear window, in which it stays under 1 just above the plasmon, is looked for only where the plasmon lies under 5 eV.", "At 633 nm, depending on the polarisation, it reflects 59% across c and 56% along c, a contrast of 4 points by the unrounded values.", "Between 0.5 and 5 eV, a small sphere of it in water absorbs with its most prominent peak at 2.36 eV, where its cross-section for each volume is 36 μm² per μm³ and ε is −2.2 + 6.0i for the polarisation that absorbs most. By 5 eV that cross-section has risen further, to 48. The sphere's plasmon needs ε₁ near −3.5 and a small ε₂.", "From 4.15 eV to 5.17 eV, ε₁ is negative for one polarisation and positive for another, and that is the widest of several such stretches. But to count as hyperbolic it has to be larger in size than ε₂ in both, and no such range is 0.05 eV wide. Within that stretch it comes nearest at 4.44 eV, where ε is 3.0 + 11i across c and −1.5 + 11i along c."]}, "run_times": {"this_property": ["r²SCAN single point with independent-particle optics (10 atoms, 324 k-points, 162-point k-mesh for the optics, 184 bands, k·p interpolation between the k-points): 2.0 min on 4 vCPUs (AMD EPYC)."]}}